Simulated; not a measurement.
{"conductor": "Mo (bcc)", "grain_boundary": "asymmetric 35.4° boundary (1 -4 1)/(-11 -4 5) (Σ27)", "guest": "O", "series": ["One O atom in each repeat of the asymmetric 35.4° boundary (1 -4 1)/(-11 -4 5) (Σ27) of Mo (bcc)"], "method_of_the_energies": "Plane-wave PAW DFT in our DFT code, at 0 K, without vibrations or spin–orbit coupling. The periodic cell has 250 atoms, and two boundaries about 16 Å apart, which an inversion makes alike. r²SCAN relaxed its atoms (to 0.015 eV/Å, on a coarser mesh, and without the program's test for saddles) and its third vector. The energies are single points on a mesh of 16 k-points in the whole zone, in a single layer along the normal, with a Gaussian smearing of 0.15 eV extrapolated to none, and with the search for lower electronic states on. Those in PBEsol and RPBE are on r²SCAN's structures, scaled evenly to each method's own bulk volume. The plane waves fade out smoothly around 540 eV in r²SCAN, 510 eV in PBEsol and 510 eV in RPBE. The segregation energy is the cost of moving the guest to the boundary from the perfect crystal, so a negative one favours the boundary. In the perfect crystal the guest has the lowest of 3 forms that r²SCAN relaxed, in holes that a learned potential proposed or in an atom's place. That cell is fixed, and has 144 sites and 64 k-points. Any of the host's atoms that are gained or lost count at the bulk's energy. The clean boundary has the same cutoffs and k-points.", "method_of_the_resistance": "Landauer transmission at zero bias between two semi-infinite perfect crystals, from plane-wave PAW DFT in our DFT code, in r²SCAN, PBEsol and LAK (the meta-GGA of Lebeda, Aschebrock and Kümmel), all on one structure. The junction's potential comes from a slab of 367 atoms, with about 15 Å or more of each crystal, k-points that span 38 Å or more, a Gaussian smearing of 0.1 eV and no search for lower electronic states. Each crystal's potential comes from a bulk run of its own. The plane waves fade out smoothly around 540 eV in r²SCAN, 510 eV in PBEsol and 570 eV in LAK. The conductance per area, G, is averaged over the electrons' energies at 300 K, with the atoms at rest, and is summed over 42 inequivalent k-points in r²SCAN, on a fixed mesh of 10×8. With G₁ and G₂ the perfect crystals' ballistic conductances, the specific resistance is 1/G − (1/G₁ + 1/G₂)/2, a formula that takes the arriving electrons' directions to be randomised. 1 fΩ m² is 10⁻¹⁵ Ω m². The junction is one boundary of the periodic cell, cut midway to the next on each side, and not relaxed again. The program's second, refined self-consistent run was left out.", "structure_found_by": "The clean boundary is the lowest that r²SCAN relaxed after a search on learned potentials. The learned potential PET-MAD relaxed one O atom in each of 211 of the boundary's holes, which gave 87 unlike sites that lie within 4 Å of its plane and beside a disturbed atom. This series takes that potential's three lowest, and others spread evenly over its ranks. This one was number 2 from the lowest, and r²SCAN relaxed it, with no annealing. The guests repeat with the cell.", "tests": "For three lone O and C atoms at such boundaries in Ru and Cu, finer meshes at the boundary changed the segregation energy by at most 0.025 eV (2.5%). A finer sum over k-points, with 15 Å of each crystal in place of 11, changed the added resistance by at most 3% of itself. Thicker grains weren't tested with a guest. Without one, grains about 1.7 times as thick changed the resistance by 7% in MoSi2, by 4% in Cu and by under 2% in seven other conductors. On 15 ordered grain boundaries in 11 conductors, 25 Å of each crystal in the slab changed the resistance by at most 0.5%. As a second code, SIESTA with TBtrans repeated 21 of our smaller general boundaries and faults in PBEsol, on the same structures and by the same formula. Of those, 9 had guests, and all were drawn at random. Our DFT code's whole resistance differed from SIESTA's by a median 0.9%, and by at most 19%.", "lab_check": "We found no usable measurement of what a known amount of an impurity adds to a boundary's resistance. On elemental metals' clean boundaries this method missed its lab check, as in earlier studies, since real polycrystals resisted up to several times as much. These energies haven't been compared with measurements.", "geometry": {"chosen": "At random, from the boundaries with unlike planes on the two sides that fit a small periodic cell, are turned by over 15° and lie over 10° from a symmetric one, leaving out those near Σ3 to Σ11. It stands for a general boundary, but isn't a draw from a real film's.", "lower grain": {"plane": "(1 -4 1)", "along_x": "[-1 -1 -3]"}, "upper grain": {"plane": "(-11 -4 5)", "along_x": "[-1 -1 -3]"}, "disorientation_deg": 35.4, "that_smallest_equivalent_rotation's_axis_from_the_boundary's_normal_deg": 18, "sigma": 27, "largest_strain_of_either_grain_in_the_plane_percent": 0.0, "r²SCAN_lattice_constants_A": [3.151, 3.151, 3.151]}, "doubts": ["Some of these results are doubtful; see the notes after them."], "guests_per_nm2": 0.79, "segregation_energy_eV": {"r²SCAN": -2.37, "PBEsol": -2.46, "RPBE": -2.34}, "resistance": {"r²SCAN": {"specific_resistance_fOhm_m2": 0.996, "conductance_per_fOhm_m2": 0.5508, "perfect_crystal's_ballistic_conductance_per_fOhm_m2": {"lower grain": 1.23, "upper grain": 1.21}, "percent_of_channels_reflected": {"lower grain": 55.2, "upper grain": 54.5}, "percent_that_must_reflect_for_want_of_a_channel_at_the_same_wavevector_of_this_cell": {"lower grain": 3.0, "upper grain": 2.0}, "change_in_the_resistance_on_every_other_k_point_percent": -0.1}, "PBEsol": {"specific_resistance_fOhm_m2": 0.963, "conductance_per_fOhm_m2": 0.5693, "perfect_crystal's_ballistic_conductance_per_fOhm_m2": {"lower grain": 1.27, "upper grain": 1.25}, "percent_of_channels_reflected": {"lower grain": 55.1, "upper grain": 54.5}, "percent_that_must_reflect_for_want_of_a_channel_at_the_same_wavevector_of_this_cell": {"lower grain": 3.0, "upper grain": 2.0}, "change_in_the_resistance_on_every_other_k_point_percent": -0.1}, "LAK": {"specific_resistance_fOhm_m2": 1.05, "conductance_per_fOhm_m2": 0.527, "perfect_crystal's_ballistic_conductance_per_fOhm_m2": {"lower grain": 1.19, "upper grain": 1.16}, "percent_of_channels_reflected": {"lower grain": 55.6, "upper grain": 54.8}, "percent_that_must_reflect_for_want_of_a_channel_at_the_same_wavevector_of_this_cell": {"lower grain": 4.0, "upper grain": 2.0}, "change_in_the_resistance_on_every_other_k_point_percent": -0.2}}, "its_range_across_methods_as_percent_of_their_mean": 8.4, "resistivity_that_one_such_boundary_across_a_line_every_10_nm_would_add_uOhm_cm": {"r²SCAN": 9.96, "PBEsol": 9.63, "LAK": 10.5}, "the_clean_boundary": {"r²SCAN_energy_J_m2": 2.17, "specific_resistance_fOhm_m2": {"r²SCAN": 0.944, "PBEsol": 0.908, "LAK": 0.996}}, "added_resistance": {"fOhm_m2": {"r²SCAN": 0.051, "PBEsol": 0.054, "LAK": 0.05}, "as_percent_of_the_clean": {"r²SCAN": 5.4, "PBEsol": 6.0, "LAK": 5.1}, "agreement": "Every method has the resistance rise.", "fOhm_m2_on_every_other_k_point": {"r²SCAN": 0.051, "PBEsol": 0.052, "LAK": 0.054}}, "the_boundary": {"about": "In r²SCAN, against the perfect crystal with as many atoms. An atom is disturbed if its dozen or so nearest neighbours lie, as a root mean square, over 0.27 Å from their places on either side. Those counts, the distances and the holes are of the host's atoms alone. A guest's neighbours reach to 1.25 times its shortest bond to another element, allowing for the atoms' sizes.", "guests": [{"height_over_the_boundary's_plane_A": -2.4, "neighbours_A": [["Mo", 2.07], ["Mo", 2.07], ["Mo", 2.11], ["Mo", 2.12], ["Mo", 2.14]], "Voronoi_volume_A3": 11.4, "Bader_charge_e": -1.25}], "the_guest_in_the_bulk": {"sort": "an added atom", "neighbours_A": [["Mo", 1.94], ["Mo", 1.94], ["Mo", 2.12], ["Mo", 2.2], ["Mo", 2.28], ["Mo", 2.42]], "Voronoi_volume_A3": 9.8, "Bader_charge_e": -1.28}, "farthest_that_a_host_atom_moved_A": 1.37, "with_the_guests": {"repeat's_area_A2": 126.3, "excess_volume_A3_per_A2": 0.27, "disturbed_atoms_per_nm2": 37.2, "thickness_of_their_layer_A": 7.8, "change_in_pairs_within_3.8_A_per_nm2": {"Mo–Mo": -9.5}, "shortest_distances_A": {"Mo–Mo": {"here": 2.46, "in_the_bulk": 2.73}}, "roomiest_hole's_distance_to_its_atoms_A": {"here": 2.12, "in_the_bulk": 1.76}}, "clean": {"repeat's_area_A2": 126.3, "excess_volume_A3_per_A2": 0.23, "disturbed_atoms_per_nm2": 28.5, "thickness_of_their_layer_A": 4.8, "change_in_pairs_within_3.8_A_per_nm2": {"Mo–Mo": -9.5}, "shortest_distances_A": {"Mo–Mo": {"here": 2.41, "in_the_bulk": 2.73}}, "roomiest_hole's_distance_to_its_atoms_A": {"here": 2.3, "in_the_bulk": 1.76}}}, "structure": {"repeat_in_the_plane_A": [[10.4499, 0.0, 0.0], [0.475, 12.0915, 0.0]], "lower_crystal": {"fills_the_heights_below_A": 0.0, "vectors_A": [[-1.9, -4.0305, 0.0], [5.225, 0.0, 0.0], [-2.85, -1.1196, 0.7426]], "atoms_A": [["Mo", 2.612, 8.621, -0.371]]}, "atoms_between_A": [["Mo", 8.301, 3.48, 0.331], ["Mo", 3.083, 3.477, 0.341], ["Mo", 1.662, 11.532, 0.369], ["Mo", 6.89, 11.533, 0.373], ["Mo", 4.989, 7.492, 0.377], ["Mo", 10.215, 7.496, 0.387], ["Mo", 0.222, 2.358, 1.074], ["Mo", 5.455, 2.364, 1.084], ["Mo", 2.135, 6.379, 1.132], ["Mo", 7.357, 6.383, 1.134], ["Mo", 4.042, 10.395, 1.137], ["Mo", 9.263, 10.402, 1.138], ["Mo", 7.827, 1.245, 1.818], ["Mo", 2.615, 1.242, 1.819], ["Mo", 9.717, 5.269, 1.847], ["Mo", 4.496, 5.264, 1.857], ["Mo", 1.185, 9.277, 1.887], ["Mo", 6.413, 9.277, 1.892], ["Mo", 1.603, 4.148, 2.558], ["Mo", 4.994, 0.1, 2.574], ["Mo", 10.228, 0.118, 2.583], ["Mo", 6.875, 4.159, 2.623], ["Mo", 8.784, 8.161, 2.652], ["Mo", 3.564, 8.146, 2.658], ["Mo", 9.222, 3.049, 3.299], ["Mo", 3.972, 3.028, 3.313], ["Mo", 2.613, 11.049, 3.321], ["Mo", 7.841, 11.071, 3.325], ["Mo", 0.72, 7.049, 3.373], ["Mo", 5.928, 7.047, 3.377], ["Mo", 1.178, 1.933, 3.998], ["Mo", 6.389, 1.936, 4.003], ["Mo", 10.227, 9.948, 4.107], ["Mo", 3.028, 5.891, 4.109], ["Mo", 5.012, 9.924, 4.116], ["Mo", 8.334, 5.953, 4.127], ["Mo", 3.567, 0.711, 4.678], ["Mo", 8.79, 0.782, 4.694], ["Mo", 10.616, 4.848, 4.82], ["Mo", 5.537, 4.924, 4.846], ["Mo", 2.151, 8.822, 4.877], ["Mo", 7.375, 8.819, 4.901], ["O", 3.653, 4.102, 5.099], ["Mo", 6.448, 11.753, 5.519], ["Mo", 1.225, 11.756, 5.526], ["Mo", 9.749, 7.7, 5.671], ["Mo", 7.773, 3.839, 5.697], ["Mo", 4.523, 7.675, 5.698], ["Mo", 4.774, 2.645, 6.159], ["Mo", 10.062, 2.669, 6.161], ["Mo", 8.82, 10.611, 6.277], ["Mo", 3.587, 10.603, 6.282], ["Mo", 1.562, 6.608, 6.366], ["Mo", 6.825, 6.559, 6.402], ["Mo", 2.169, 4.16, 6.543], ["Mo", 2.188, 1.591, 6.684], ["Mo", 7.412, 1.57, 6.712], ["Mo", 0.805, 9.602, 7.137], ["Mo", 6.04, 9.597, 7.155], ["Mo", 4.596, 0.353, 7.558], ["Mo", 9.817, 0.364, 7.571], ["Mo", 9.706, 5.18, 7.615], ["Mo", 8.321, 7.968, 7.793], ["Mo", 3.091, 8.009, 7.797], ["Mo", 4.563, 5.128, 7.864], ["Mo", 5.913, 2.78, 8.441], ["Mo", 0.687, 2.735, 8.527], ["Mo", 1.873, 0.144, 8.66], ["Mo", 7.102, 0.148, 8.695], ["Mo", 10.681, 7.784, 8.941], ["Mo", 5.459, 7.801, 8.95], ["Mo", 9.139, 10.193, 8.996], ["Mo", 3.929, 10.196, 9.011], ["Mo", 6.905, 5.509, 9.059], ["Mo", 1.656, 5.517, 9.082], ["Mo", 8.299, 3.19, 9.291], ["Mo", 3.059, 3.169, 9.394], ["Mo", 4.374, 0.909, 9.996], ["Mo", 9.606, 0.9, 10.005], ["Mo", 1.042, 10.624, 10.103], ["Mo", 6.269, 10.626, 10.111], ["Mo", 7.735, 8.347, 10.336], ["Mo", 2.51, 8.348, 10.346], ["Mo", 9.203, 6.061, 10.367], ["Mo", 3.973, 6.058, 10.373], ["Mo", 0.155, 3.796, 10.752], ["Mo", 5.385, 3.78, 10.752], ["Mo", 6.782, 1.429, 11.073], ["Mo", 1.561, 1.416, 11.092], ["Mo", 8.652, 11.184, 11.395], ["Mo", 3.425, 11.186, 11.395], ["Mo", 10.113, 8.856, 11.559], ["Mo", 4.893, 8.854, 11.568], ["Mo", 1.104, 6.566, 11.714], ["Mo", 6.332, 6.568, 11.716], ["Mo", 7.757, 4.277, 11.906], ["Mo", 2.528, 4.278, 11.919], ["Mo", 9.152, 1.986, 12.28], ["Mo", 3.933, 1.98, 12.288], ["Mo", 5.82, 11.706, 12.585], ["Mo", 0.595, 11.702, 12.586], ["Mo", 2.03, 9.389, 12.799], ["Mo", 7.255, 9.387, 12.803], ["Mo", 8.694, 7.078, 12.978], ["Mo", 3.474, 7.079, 12.987], ["Mo", 4.903, 4.81, 13.186], ["Mo", 10.123, 4.814, 13.191], ["Mo", 1.087, 2.485, 13.489], ["Mo", 6.315, 2.485, 13.492], ["Mo", 7.729, 0.156, 13.791], ["Mo", 2.506, 0.152, 13.797], ["Mo", 4.411, 9.91, 14.048], ["Mo", 9.636, 9.905, 14.05], ["Mo", 0.614, 7.609, 14.254], ["Mo", 5.842, 7.608, 14.26], ["Mo", 7.262, 5.317, 14.452], ["Mo", 2.041, 5.315, 14.455], ["Mo", 8.685, 3.021, 14.71], ["Mo", 3.46, 3.023, 14.711], ["Mo", 10.106, 0.679, 15.001], ["Mo", 4.883, 0.679, 15.002], ["Mo", 6.788, 10.443, 15.279], ["Mo", 1.562, 10.442, 15.283], ["Mo", 2.984, 8.132, 15.501], ["Mo", 8.21, 8.133, 15.508]], "upper_crystal": {"fills_the_heights_above_A": 15.613, "vectors_A": [[-5.225, 0.0, 0.0], [-0.475, -12.0915, 0.0], [1.425, -2.3138, 0.2475]], "atoms_A": [["Mo", 8.212, 8.146, 15.489]]}}, "notes_on_the_results": {"doubts": ["The host has changed its form, which the added resistance includes. With the guests taken out again, r²SCAN relaxes it to 0.06 eV a repeat above the clean form, where it has 0.933 fΩ m² against the clean form's 0.944."]}, "run_times": ["relaxations of the guest in the boundary's holes, on the learned potential PET-MAD (250 atoms): 945 s on 32 vCPUs (AMD EPYC).", "r²SCAN relaxation of the boundary with its guest, in our DFT code (250 atoms): 29 s on one H200.", "r²SCAN single points of the grains' perfect crystals, in our DFT code, 2 runs (1 atoms): 8 to 16 s each on one H200.", "r²SCAN relaxation of the clean boundary, in our DFT code (248 atoms): 13 s on one H200.", "relaxations of the guest in the perfect crystal's holes, on the learned potential PET-MAD (145 atoms): 72 s on 32 vCPUs (AMD EPYC).", "r²SCAN relaxation of the guest in the perfect crystal, in our DFT code, 3 runs (144 to 145 atoms): 22 to 33 s each on one H200.", "r²SCAN single point of the perfect supercell, in our DFT code, 2 runs (144 atoms): 8 to 79 s each on one H200.", "r²SCAN single point of the guest in the perfect crystal, in our DFT code (145 atoms): 90 s on one H200.", "PBEsol relaxation of the bulk, in our DFT code (1 atoms): 7 s on 16 vCPUs (AMD EPYC).", "PBEsol single point of the guest in the perfect crystal, in our DFT code (145 atoms): 57 s on one H200.", "PBEsol single point of the perfect supercell, in our DFT code (144 atoms): 38 s on one H200.", "RPBE relaxation of the bulk, in our DFT code (1 atoms): 9 s on 16 vCPUs (AMD EPYC).", "RPBE single point of the guest in the perfect crystal, in our DFT code (145 atoms): 58 s on one H200.", "RPBE single point of the perfect supercell, in our DFT code (144 atoms): 38 s on one H200.", "r²SCAN single point of the bicrystal with its guests, in our DFT code (250 atoms): 183 s on one H200.", "PBEsol single point of the bicrystal with its guests, in our DFT code (250 atoms): 88 s on one H200.", "PBEsol single points of the grains' perfect crystals, in our DFT code (1 atoms): 12 s on one H200.", "RPBE single point of the bicrystal with its guests, in our DFT code (250 atoms): 89 s on one H200.", "RPBE single points of the grains' perfect crystals, in our DFT code (1 atoms): 26 s on one H200.", "r²SCAN single point of the bicrystal, in our DFT code (248 atoms): 186 s on one H200.", "PBEsol single point of the bicrystal, in our DFT code (248 atoms): 91 s on one H200.", "RPBE single point of the bicrystal, in our DFT code (248 atoms): 102 s on one H200.", "r²SCAN transmission in our DFT code, 3 runs (366 to 367 atoms): 337 to 348 s each on one H200.", "PBEsol transmission in our DFT code, 2 runs (366 to 367 atoms): 316 to 330 s each on one H200.", "LAK transmission in our DFT code, 2 runs (366 to 367 atoms): 381 to 398 s each on one H200.", "r²SCAN relaxation of the boundary with its guests taken out again, in our DFT code (248 atoms): 23 s on one H200."]}